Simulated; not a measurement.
{"material": "amorphous SiO₂/largely crystalline HfO₂ with an oxide layer of 75% Zr and 25% Ta", "family": "dipole layers between amorphous silica and largely crystalline hafnia", "design": {"dopant": "Zr", "codopant": "Ta", "share": 25}, "added_cations_1e14_per_cm2": {"Ta": 1.81, "Zr": 5.44}, "method": "Learned potentials made this structure. NEP89 quenched the two films, and PET-MAD relaxed them, and then, with every mass set to 25 u, melted the middle of the stack at 5000 K, held it at 3200 K for 4.5 ps, cooled it to 1400 K in 9 ps and then to 100 K, and relaxed it. r²SCAN at 500 eV (PAW, Γ point, dipole correction) then relaxed it for up to 12 steps, towards 0.12 eV/Å. Atoms tagged 0 stayed where the potentials put them, and those tagged 2 moved as one body. The undoped stacks' and crystalline oxides' values were calculated beforehand in the DFT code, with the same PAW files. A threshold shift is the vacuum step of a blank, which is the same stack with a layer of HfO₂, less this stack's.", "check_against_measurements": "This method missed its check: for six elements, differences between mean shifts were 0.32 V off, where 0.25 was allowed and predicting no change gives 0.44. That supports a large change's direction, and not its size. The other quantities are unchecked. No measured shift was compared for Zr.", "limits": "There is no silicon channel, gate metal or fixed charge, and the layer was put at the interface by hand. The potentials have no explicit long-range electrostatics. PET-MAD's energies favour large dipoles more than r²SCAN's do, so it probably exaggerates differences between layers. The slab's free faces can set its gap. The melt's height is fixed by an assumed volume for each oxide, which the added thickness mostly repeats.", "note": "This is one small glass. Its step scatters from glass to glass by 0.6 to 1.2 V, depending on the layer, so only the mean of many is a prediction. A state's shares are as the DFT code divides it among the atoms, and another division would give other shares.", "zero_of_the_shifts": "The blank only adds HfO₂ to HfO₂, which should shift nothing, yet its vacuum step lies 0.26 ± 0.05 V from that of the stack with no layer, for an unknown cause. So the zero of these shifts is unsure by about that much, and those from the blank were mostly more negative than the measured ones. This layer's mean shift is negative from the blank and positive from the stack with no layer, so the calculation doesn't show which way it moves a threshold.", "threshold_shift_of_all_cells_V": {"mean": -0.126, "standard_error": 0.059, "cells": 127, "mean_from_the_stack_with_no_layer": 0.139}, "r2SCAN": {"vacuum_step_hafnia_less_silica_eV": -1.964, "slab_gap_eV": 3.558, "highest_filled_state_shares": {"O": 0.96, "Si": 0.03, "Hf": 0.0, "Zr": 0.01, "Ta": 0.0}, "lowest_empty_state_shares": {"O": 0.37, "Si": 0.01, "Hf": 0.14, "Zr": 0.35, "Ta": 0.14}, "threshold_shift_V": 0.599, "largest_force_left_eV_per_angstrom": 0.062, "dopants": {"Ta": {"effective_coordination_number": 5.2, "oxygen_bond_angstrom": 1.965, "share_of_its_oxygens_on_Si": 0.42, "share_of_its_oxygens_on_Hf": 0.33}, "Zr": {"effective_coordination_number": 5.27, "oxygen_bond_angstrom": 2.087, "share_of_its_oxygens_on_Si": 0.32, "share_of_its_oxygens_on_Hf": 0.61}}, "Si_O_Si_bridges": 39, "oxygens_on_one_Si": 18, "O_O_bonds": 0}, "structure_from_the_learned_potentials": {"cell_angstrom": [10.5, 10.5, 29.0], "elements": "O O O O O Si Si O Si Si Si Si O O O O O O Si O O O Si O Si Si O Si Si O O O O O O Si O O O O Si O O O O Si Si Si O O O Si Si Si O O O O O O O Si O O O Si O O Si Si O O Hf O O O Hf Hf O O O O Hf O O Hf O O Hf O Hf O O O Hf O O O O O Hf Hf O O O O O O O Hf O O O O O O O Hf Hf Hf Hf O O O O O Hf O O Hf Hf O O Hf Hf O O Hf Hf O Hf Hf O O O O O Zr O O Zr O Ta O O Zr O O O O O O O Ta Zr Zr Zr O O", "tags": "0001110111010010110000111011001110100011000101001010110000100111100011111221121121211121112222111222211222222112111211222111222222121121121112211111111111111111111111111", "positions_angstrom": [[0.65, 7.372, 8.542], [7.923, 1.244, 8.771], [8.606, 9.774, 5.758], [1.1, 5.026, 13.536], [3.058, 0.343, 10.787], [8.058, 6.764, 9.851], [7.054, 9.508, 6.201], [4.409, 8.678, 11.005], [8.036, 2.847, 9.156], [3.944, 7.566, 12.105], [3.577, 5.791, 7.133], [8.363, 10.423, 13.46], [9.646, 9.429, 8.066], [1.666, 3.479, 5.206], [9.056, 8.011, 10.01], [0.365, 2.667, 7.304], [10.059, 3.272, 12.428], [4.256, 4.062, 10.54], [6.63, 6.561, 6.936], [2.725, 1.775, 6.828], [2.504, 6.864, 6.534], [7.392, 6.573, 8.381], [4.006, 8.985, 17.089], [6.323, 9.547, 19.811], [5.77, 3.857, 11.228], [6.426, 0.661, 8.509], [5.561, 0.374, 9.867], [9.823, 1.96, 11.507], [10.016, 9.482, 6.498], [9.395, 3.806, 5.434], [9.314, 2.724, 10.148], [9.007, 5.474, 10.343], [7.055, 0.806, 13.983], [0.58, 0.2, 6.315], [5.038, 2.835, 18.612], [1.262, 1.297, 7.318], [8.175, 3.65, 7.746], [7.003, 2.709, 5.507], [6.76, 3.485, 9.948], [1.475, 4.726, 10.678], [0.353, 3.848, 6.158], [1.536, 0.612, 8.746], [5.041, 6.431, 7.225], [4.959, 0.148, 12.522], [3.737, 4.37, 6.387], [5.71, 1.376, 13.262], [5.783, 1.675, 5.816], [3.136, 2.977, 5.822], [5.842, 2.499, 12.142], [4.432, 2.27, 5.089], [4.973, 5.927, 18.699], [7.929, 3.869, 6.16], [3.034, 5.13, 10.199], [1.543, 0.254, 10.298], [6.676, 9.743, 7.774], [6.801, 7.912, 6.031], [5.627, 1.62, 7.451], [6.175, 0.134, 5.375], [5.159, 7.302, 13.141], [0.434, 5.36, 6.774], [0.163, 8.031, 6.081], [10.332, 8.568, 9.259], [0.795, 9.313, 10.331], [6.954, 7.126, 10.935], [4.908, 4.59, 16.204], [0.928, 6.899, 6.987], [2.892, 5.455, 8.565], [7.207, 5.324, 6.049], [4.548, 10.272, 10.989], [1.16, 3.667, 14.506], [3.424, 6.383, 11.13], [10.134, 3.348, 15.123], [8.455, 5.963, 19.746], [1.507, 0.3, 21.898], [10.251, 8.405, 23.908], [6.811, 1.643, 20.309], [5.041, 7.865, 19.508], [3.254, 1.717, 22.381], [8.507, 9.472, 16.536], [1.512, 9.937, 14.824], [6.756, 0.347, 23.853], [10.424, 6.703, 20.275], [10.252, 6.965, 22.384], [3.246, 1.29, 20.144], [4.772, 1.83, 14.513], [5.122, 2.66, 16.487], [5.003, 8.08, 22.094], [0.907, 9.507, 19.562], [1.366, 0.921, 19.346], [10.169, 7.963, 14.932], [5.004, 9.553, 23.483], [8.514, 5.551, 21.898], [3.253, 0.347, 23.854], [8.5, 8.077, 22.096], [1.332, 4.59, 20.008], [4.147, 9.767, 18.549], [7.221, 4.221, 19.857], [6.75, 8.406, 23.911], [5.003, 2.831, 22.091], [6.755, 5.596, 23.853], [5.004, 4.302, 23.481], [1.422, 7.722, 18.916], [8.484, 0.598, 18.609], [10.256, 5.596, 23.858], [3.254, 5.598, 23.856], [3.254, 8.407, 23.908], [8.514, 0.3, 21.898], [1.506, 5.55, 21.899], [10.256, 0.345, 23.856], [8.47, 4.546, 15.012], [10.206, 1.642, 20.304], [8.504, 2.828, 22.096], [5.368, 8.029, 17.307], [9.372, 0.356, 14.753], [3.205, 7.405, 20.194], [1.503, 8.078, 22.097], [6.275, 4.994, 12.224], [5.884, 6.119, 16.808], [3.252, 6.968, 22.383], [6.751, 6.967, 22.384], [1.504, 9.552, 23.483], [8.789, 5.44, 13.248], [4.046, 9.792, 15.747], [7.2, 3.035, 15.658], [5.008, 0.304, 21.898], [10.255, 3.156, 23.905], [8.504, 9.551, 23.483], [6.752, 3.157, 23.907], [1.506, 2.828, 22.094], [1.506, 4.302, 23.483], [8.271, 9.688, 19.899], [3.256, 3.156, 23.908], [2.772, 8.003, 17.405], [8.532, 2.619, 19.503], [6.753, 1.718, 22.382], [6.677, 6.924, 20.356], [9.745, 4.307, 19.543], [8.507, 4.302, 23.483], [5.12, 0.883, 19.399], [8.636, 8.006, 18.928], [2.965, 0.882, 15.001], [10.255, 1.715, 22.381], [5.005, 5.553, 21.897], [3.21, 4.203, 20.358], [6.209, 1.036, 17.297], [8.89, 0.798, 12.157], [7.276, 6.375, 15.291], [7.062, 6.856, 12.868], [3.316, 1.802, 16.646], [7.98, 8.887, 13.219], [5.102, 4.385, 19.936], [9.622, 5.529, 16.382], [10.335, 5.06, 11.652], [1.81, 4.226, 15.894], [1.322, 5.625, 18.341], [1.03, 7.127, 13.736], [0.75, 1.303, 11.198], [7.592, 6.028, 17.841], [1.31, 2.954, 18.699], [2.679, 7.939, 13.073], [0.184, 6.891, 12.022], [9.027, 2.748, 17.531], [0.185, 8.177, 17.297], [0.079, 9.737, 15.981], [8.039, 1.151, 16.561], [0.357, 4.022, 17.21], [8.824, 7.481, 16.797], [0.658, 0.465, 17.29], [1.901, 2.333, 14.041]]}, "structure_after_r2SCAN": {"cell_angstrom": [10.5, 10.5, 29.0], "elements": "O O O O O Si Si O Si Si Si Si O O O O O O Si O O O Si O Si Si O Si Si O O O O O O Si O O O O Si O O O O Si Si Si O O O Si Si Si O O O O O O O Si O O O Si O O Si Si O O Hf O O O Hf Hf O O O O Hf O O Hf O O Hf O Hf O O O Hf O O O O O Hf Hf O O O O O O O Hf O O O O O O O Hf Hf Hf Hf O O O O O Hf O O Hf Hf O O Hf Hf O O Hf Hf O Hf Hf O O O O O Zr O O Zr O Ta O O Zr O O O O O O O Ta Zr Zr Zr O O", "tags": "0001110111010010110000111011001110100011000101001010110000100111100011111221121121211121112222111222211222222112111211222111222222121121121112211111111111111111111111111", "positions_angstrom": [[0.65, 7.372, 8.542], [7.923, 1.244, 8.771], [8.606, 9.774, 5.758], [1.03, 5.086, 13.333], [3.016, 0.362, 10.817], [8.041, 6.786, 9.821], [7.054, 9.508, 6.201], [4.332, 8.657, 10.893], [8.033, 2.856, 9.13], [3.867, 7.573, 12.022], [3.577, 5.791, 7.133], [8.279, 10.482, 13.253], [9.646, 9.429, 8.066], [1.666, 3.479, 5.206], [9.025, 8.036, 10.012], [0.365, 2.667, 7.304], [9.96, 3.284, 12.363], [4.265, 4.057, 10.508], [6.63, 6.561, 6.936], [2.725, 1.775, 6.828], [2.504, 6.864, 6.534], [7.392, 6.573, 8.381], [3.916, 9.13, 16.744], [6.233, 9.725, 19.478], [5.778, 3.872, 11.184], [6.426, 0.661, 8.509], [5.518, 0.369, 9.826], [9.765, 1.985, 11.417], [10.016, 9.482, 6.498], [9.395, 3.806, 5.434], [9.37, 2.786, 10.046], [8.971, 5.477, 10.224], [6.991, 0.824, 13.921], [0.58, 0.2, 6.315], [4.928, 3.032, 18.277], [1.262, 1.297, 7.318], [8.175, 3.65, 7.746], [7.003, 2.709, 5.507], [6.783, 3.524, 9.918], [1.475, 4.62, 10.584], [0.353, 3.848, 6.158], [1.536, 0.612, 8.746], [5.041, 6.431, 7.225], [4.972, 0.101, 12.44], [3.737, 4.37, 6.387], [5.662, 1.378, 13.136], [5.783, 1.675, 5.816], [3.136, 2.977, 5.822], [5.87, 2.466, 12.012], [4.432, 2.27, 5.089], [4.838, 6.114, 18.339], [7.929, 3.869, 6.16], [3.023, 5.089, 10.169], [1.511, 0.254, 10.295], [6.676, 9.743, 7.774], [6.801, 7.912, 6.031], [5.627, 1.62, 7.451], [6.175, 0.134, 5.375], [5.075, 7.326, 13.07], [0.434, 5.36, 6.774], [0.163, 8.031, 6.081], [10.319, 8.559, 9.259], [0.782, 9.309, 10.326], [6.875, 7.124, 10.84], [4.78, 4.74, 15.847], [0.928, 6.899, 6.987], [2.892, 5.455, 8.565], [7.207, 5.324, 6.049], [4.501, 10.249, 10.923], [1.076, 3.739, 14.291], [3.35, 6.343, 11.118], [10.047, 3.451, 14.92], [8.331, 6.136, 19.359], [1.388, 0.52, 21.514], [10.132, 8.625, 23.524], [6.684, 1.848, 19.939], [4.929, 8.053, 19.15], [3.135, 1.937, 21.998], [8.404, 9.631, 16.176], [1.449, 10.006, 14.546], [6.636, 0.567, 23.469], [10.26, 6.949, 19.908], [10.133, 7.185, 22.001], [3.137, 1.45, 19.775], [4.661, 1.928, 14.281], [4.994, 2.825, 16.189], [4.884, 8.3, 21.711], [0.698, 9.666, 19.231], [1.258, 1.065, 18.994], [10.039, 8.081, 14.627], [4.884, 9.773, 23.099], [8.395, 5.771, 21.515], [3.134, 0.568, 23.47], [8.381, 8.297, 21.713], [1.264, 4.708, 19.68], [4.046, 9.921, 18.201], [7.112, 4.4, 19.52], [6.63, 8.626, 23.527], [4.884, 3.051, 21.707], [6.636, 5.816, 23.47], [4.884, 4.523, 23.098], [1.294, 7.884, 18.586], [8.367, 0.741, 18.267], [10.137, 5.816, 23.474], [3.134, 5.818, 23.472], [3.135, 8.627, 23.525], [8.395, 0.52, 21.515], [1.387, 5.77, 21.515], [10.136, 0.565, 23.472], [8.38, 4.629, 14.756], [10.09, 1.832, 19.935], [8.385, 3.048, 21.712], [5.288, 8.199, 16.959], [9.376, 0.468, 14.418], [3.09, 7.604, 19.842], [1.384, 8.298, 21.714], [6.264, 4.984, 12.221], [5.725, 6.276, 16.456], [3.133, 7.188, 22.0], [6.632, 7.187, 22.001], [1.385, 9.773, 23.1], [8.799, 5.557, 13.055], [4.002, 9.905, 15.388], [7.064, 3.133, 15.362], [4.889, 0.524, 21.514], [10.136, 3.376, 23.522], [8.385, 9.772, 23.1], [6.633, 3.377, 23.523], [1.387, 3.048, 21.71], [1.387, 4.522, 23.099], [8.188, 9.82, 19.54], [3.137, 3.376, 23.524], [2.675, 8.166, 17.072], [8.411, 2.793, 19.153], [6.634, 1.938, 21.999], [6.565, 7.106, 19.981], [9.641, 4.487, 19.161], [8.388, 4.522, 23.099], [5.018, 1.05, 19.032], [8.469, 8.162, 18.511], [2.858, 0.981, 14.758], [10.136, 1.935, 21.998], [4.886, 5.773, 21.513], [3.13, 4.339, 20.059], [6.072, 1.176, 17.009], [8.699, 0.869, 11.929], [7.203, 6.49, 14.99], [6.991, 6.941, 12.767], [3.223, 1.876, 16.415], [7.877, 8.955, 13.022], [5.007, 4.576, 19.581], [9.532, 5.677, 16.096], [10.32, 5.035, 11.486], [1.725, 4.298, 15.676], [1.241, 5.79, 18.058], [0.925, 7.18, 13.514], [0.679, 1.274, 11.198], [7.439, 6.154, 17.474], [1.216, 3.095, 18.399], [2.599, 8.004, 12.955], [0.21, 6.877, 11.755], [8.888, 2.906, 17.196], [0.066, 8.326, 16.978], [0.002, 9.865, 15.678], [7.89, 1.26, 16.238], [0.215, 4.164, 16.94], [8.69, 7.622, 16.416], [0.591, 0.618, 16.961], [1.813, 2.421, 13.794]]}, "run_times": ["melt and quench of 2 cells with the learned potential PET-MAD, 64 runs (169 atoms): 3,575 to 5,745 s each on 4 vCPUs (AMD EPYC).", "r²SCAN relaxation, 128 runs (169 atoms): 101 to 1,097 s each on 16 vCPUs (AMD EPYC, Intel Xeon).", "HSE06 single point, 4 runs (169 atoms): 649 to 826 s each on 16 vCPUs (AMD EPYC, Intel Xeon)."]}